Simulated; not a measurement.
{"formula": "CsCdBr2F", "space_group": "P4/mmm", "property": "relaxed structure and formation energy", "method": {"name": "r²SCAN+rVV10", "program": "dft"}, "notes": ["A learned potential took the relaxation's first steps, and DFT finished it. No distortion of lower symmetry was looked for, except any that an order of spins or orbitals brings, so the crystal may be unstable against one.", "The hull is built from a list of measured and predicted phases of these elements, in the same method. Most of those were relaxed by a learned potential and then loosely by DFT, which in a few left the potential's cell as it was.", "The formation energy is relative to bcc Cs, hcp Cd, solid Br₂ and F₂ molecules.", "Our list of phases has no other structure of this formula, so none was compared.", "The gap of a halide in r²SCAN+rVV10 is typically 25 to 35% too narrow, by our tests."], "structure": {"cell": {"a": 5.622, "c": 4.39}, "sites": [["Cs", "1a", 0, 0, 0], ["Cd", "1d", 0.5, 0.5, 0.5], ["Br", "2e", 0, 0.5, 0.5], ["F", "1c", 0.5, 0.5, 0]], "relaxed_in": "r²SCAN+rVV10", "before_relaxation": {"source": "a calculated one from the Alexandria database", "space_group": "P4/mmm", "cell": {"a": 5.711, "c": 4.523}, "sites": [["Cs", "1a", 0, 0, 0], ["Cd", "1d", 0.5, 0.5, 0.5], ["Br", "2e", 0, 0.5, 0.5], ["F", "1c", 0.5, 0.5, 0]]}}, "values": {"formation_energy_eV_per_atom": -1.866, "energy_above_hull_meV_per_atom": 58, "cohesive_energy_eV_per_atom": 3.06, "band_gap_eV": 2.23, "gap_is_direct": false, "least_direct_gap_eV": 2.62, "density_g_per_cm3": 5.08, "volume_Å3_per_atom": 27.75, "magnetic_order": "none", "dimensions_of_bonding": 3, "is_polar": false, "nearest_neighbours_Å": {"Cd–F": 2.2, "Cd–Br": 2.81, "Cs–Br": 3.57}, "neighbours": {"Cs": "8 Br at 3.57 Å [CsBr₈ cube]", "Cd": "2 F at 2.20 Å (180° apart) and 4 Br at 2.81 Å [CdF₂Br₄ octahedron]", "Br": "2 Cd at 2.81 Å (180° apart) and 4 Cs at 3.57 Å", "F": "2 Cd at 2.20 Å (180° apart)"}, "shortest_distances_of_other_pairs_Å": {"Cs–F": 3.98}, "lowest_mixture_of_other_formulas": [{"formula": "CsCdBr3", "space_group": "P6_3/mmc", "share_of_atoms": 0.667, "formation_energy_eV_per_atom": -1.498, "structure_is_from": "the Materials Project"}, {"formula": "CsCdF3", "space_group": "Pm-3m", "share_of_atoms": 0.333, "formation_energy_eV_per_atom": -2.777, "structure_is_from": "the Materials Project"}], "energy_above_that_mixture_meV_per_atom": 58}, "notes_on_the_results": {"notes": ["Through its 4 Br and 2 F, Cd shares corners with 6 Cd (Cd–F/Br–Cd 180°). That count leaves out Cs.", "No moments survive from a start with parallel spins.", "The band gap is indirect, from A to Γ. The least direct gap lies at Γ."], "on_the_method": {"known_error": "On compounds with a large volume per atom in our tests, it missed measured formation enthalpies by 0.06 eV per atom and volumes by 1.7% on average. Its competing phases and elements may have used any of our builds. Put on one zero, their energies agreed within 0.13 meV per atom in nine of ten, but about one magnetic run in fifty ended in another state."}}, "run_times": {"relaxation_and_ground_state": ["The learned potential PET-MAD, first guess at the structure, which DFT may not use (5 atoms): 16 s on 4 vCPUs (Intel Xeon).", "r²SCAN+rVV10 single point, 2 runs (5 atoms): 9 s (72 k-points, spin-polarised) and 10 s (300 k-points) on 4 vCPUs (Intel Xeon).", "r²SCAN+rVV10 relaxation (5 atoms, 72 k-points, 4 steps): 9 s on 4 vCPUs (Intel Xeon).", "r²SCAN+rVV10 single point with band energies, 2 runs (5 atoms, 72 k-points): 6 s (bands at 19 k-points) and 7 s (bands at 62 k-points) on 4 vCPUs (Intel Xeon).", "Together these used 3.8 vCPU-minutes."]}}